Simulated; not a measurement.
{"formula": "SrMg2N2", "space_group": "P-3m1", "property": "infrared spectrum", "method": {"name": "r²SCAN, from the harmonic vibrations at Γ and the Born charges", "program": "dft", "known_error": "In our tests of r²SCAN on 200 measured infrared and Raman lines of 41 crystals, half of the frequencies were within 1.6% and nine in ten within 7%, soft ones worst, but no intensity was compared with a measurement."}, "notes": ["By symmetry, the optical modes are 2A1g + 2Eg, seen in Raman spectra alone; and 2A2u + 2Eu, seen in infrared spectra alone.", "The lines are at their harmonic, transverse frequencies. Stability away from Γ wasn't calculated. Intensities are areas, averaged over directions and for a mole of the formula as it's written. A relative one has the largest as 100, and is null where symmetry forbids the line. Brackets give the direction of the field that is absorbed. Only the main shares of the kinetic energy are given. A line with no motion named may still stretch bonds.", "The remaining notes are on the crystal's structure and ground state.", "The gap in r²SCAN is typically 20 to 30% too narrow, by our tests."], "values": {"infrared_active_lines": 4, "strongest_line_cm-1": 428, "its_intensity_km_per_mol": 2564, "total_intensity_km_per_mol": 4388, "highest_polar_longitudinal_frequency_cm-1": 604, "lines": [{"frequency_cm-1": 139, "symmetry": "Eu (⊥ c)", "relative_intensity": 9, "raman_active": false, "kinetic_energy": "Sr 47%, Mg 35%, N 19%"}, {"frequency_cm-1": 225, "symmetry": "A2u (∥ c)", "relative_intensity": 27, "raman_active": false, "kinetic_energy": "N 51%, Sr 40%"}, {"frequency_cm-1": 280, "symmetry": "Eg", "relative_intensity": null, "raman_active": true, "kinetic_energy": "Mg 60%, N 40%"}, {"frequency_cm-1": 361, "symmetry": "A1g", "relative_intensity": null, "raman_active": true, "kinetic_energy": "Mg 83%, N 17%"}, {"frequency_cm-1": 402, "symmetry": "A2u (∥ c)", "relative_intensity": 35, "raman_active": false, "kinetic_energy": "Mg 61%, N 32%", "motion": "stretches Mg–N"}, {"frequency_cm-1": 428, "symmetry": "Eu (⊥ c)", "relative_intensity": 100, "raman_active": false, "kinetic_energy": "N 64%, Mg 36%", "motion": "stretches Mg–N"}, {"frequency_cm-1": 430, "symmetry": "Eg", "relative_intensity": null, "raman_active": true, "kinetic_energy": "N 60%, Mg 40%", "motion": "stretches Mg–N"}, {"frequency_cm-1": 509, "symmetry": "A1g", "relative_intensity": null, "raman_active": true, "kinetic_energy": "N 83%, Mg 17%"}]}, "structure": {"cell": {"a": 3.612, "c": 6.346}, "sites": [["Sr", "1a", 0, 0, 0], ["Mg", "2d", "1/3", "2/3", 0.3694], ["N", "2d", "1/3", "2/3", 0.7195]], "relaxed_in": "r²SCAN", "starting_structure": "a calculated one from the Materials Project"}, "ground_state": {"method": "r²SCAN", "program": "dft", "energy_above_hull_meV_per_atom": 0, "magnetic_order": "none"}, "notes_on_the_results": {"notes": ["The Born charges, as means over directions and each element's atoms, are 2.38 for Sr, 1.70 for Mg and −2.89 for N."]}, "run_times": {"this_property": ["r²SCAN DFPT Γ-point phonons, permittivity and Born charges with their ground state (5 atoms, 243 k-points, 243-point k-mesh for the density and further k-points of its own for the field's response): 26 s on 4 vCPUs (AMD EPYC)."]}}